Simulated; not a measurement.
{"formula": "NH4Ti(C2O4)2·2H2O", "space_group": "P6_422", "property": "magnetic ground state among collinear orders", "method": {"name": "r²SCAN+U+rVV10 (U = 1.4 eV on Ti)", "program": "dft", "known_error": "On oxides and halides with a U in our tests, it told rightly whether a magnet has a net moment or is an antiferromagnet in 158 of 184, missed measured ordered moments by 0.3 μB on average, and gave an order to 10 of 11 that really have none. Its competing phases and elements may have used any of our builds. Put on one zero, their energies agreed within 0.13 meV per atom in nine of ten, but about one magnetic run in fifty ended in another state."}, "notes": ["The moments are spins alone, and a site's is that within a sphere whose radius is about 0.4 of its atom's shortest bond.", "A U can give moments to a compound with one d electron that really has none, as it does the metal SrVO₃, and VO₂, whose ions really pair."], "caution": "Some of these results are doubtful; see the notes after them.", "values": {"magnetic_order": "antiferromagnetic", "kind_of_order_is_decided_in_this_method": true, "net_moment_μB_per_formula_unit": 0.0, "site_moments_μB": {"Ti": [0.72, -0.72]}, "list_of_orders": [{"order": "the ground state's order (spins opposed in all of the Ti–Ti pairs at 5.74 Å)", "energy_meV_per_magnetic_atom": -9.1}, {"order": "spins opposed in 2/3 of the Ti–Ti pairs at 5.74 Å", "energy_meV_per_magnetic_atom": -6.1}, {"order": "parallel spins", "energy_meV_per_magnetic_atom": 0}, {"order": "no moments", "energy_meV_per_magnetic_atom": 657}]}, "structure": {"cell": {"a": 8.891, "c": 10.885}, "sites": [["N", "3a", 0, 0, 0], ["H", "12k", 0.0261, 0.105, 0.721], ["H", "12k", 0.101, 0.3639, 0.8203], ["Ti", "3c", 0.5, 0, 0], ["C", "6j", 0.211, 0.422, 0.5], ["C", "6j", 0.3091, 0.6182, 0.5], ["O", "6h", 0.2494, 0, 0.5], ["O", "12k", 0.0753, 0.3487, 0.4369], ["O", "12k", 0.2386, 0.5498, 0.2244]], "relaxed_in": "r²SCAN+U+rVV10 (U = 1.4 eV on Ti)", "starting_structure": "a measured one from the Crystallography Open Database"}, "ground_state": {"method": "r²SCAN+U+rVV10", "program": "dft", "energy_above_hull_meV_per_atom": 64}, "notes_on_the_results": {"notes": ["By their coarse meshes of k-points, the list's energies can be several meV off.", "Spins are opposed in all of the Ti–Ti pairs at 5.74 Å. The spins form alternating (001) layers, 3.6 Å apart.", "This is the lowest state found from four collinear starts. The list's distances and energies, per Ti, are from rougher runs with fewer k-points, on the structure relaxed from parallel spins. With the two compared states relaxed and with the full k-points, this state lies 9.2 meV per Ti below parallel spins. In the list, the state at +657 is a metal.", "The electrons with a U may settle in several states, and this is the lowest that a search found in this cell."]}}